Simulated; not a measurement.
{"material": "amorphous In₇₈Zn₁₃Sn₉ oxide", "nominal_atomic_percent": {"In": 31.45, "O": 59.68, "Sn": 3.63, "Zn": 5.24}, "how_its_cells_were_made": "The learned potential PET-MAD-S 1.6 cooled 6 melts of about 102 atoms (starting temperature 3300 to 3700 K) at 72 to 230 K/ps, with its pressure corrected to DFT's, to 45% of their starting temperature, and then to 300 K in a few ps. VASP, in r²SCAN+rVV10 without spin, then relaxed each glass's atoms and volume at 0 K. Springs kept the hot anions from pairing. So fast a quench leaves more disorder than a real glass has, and the composition may really crystallise or unmix.", "cells": 6, "density": {"method": "The volume that VASP's r²SCAN+rVV10 gave after the learned potential's quench.", "known_error": "It was 4% from the measured density (root mean square) in 45 oxide glasses and dense films.", "g_per_cm3": 6.78}, "thermal_conductivity": {"method": "Calculated by the harmonic theory of Allen and Feldman, in r²SCAN+rVV10 without spin, by our plane-wave PAW DFT code. That relaxed each cell's atoms again at its volume, to 0.003 eV/Å, and found its force constants by perturbation theory, at 500 eV and Γ. They were interpolated to 4×4×4 wavevectors, with the long-ranged forces of the Born charges. A mode's diffusivity sums its couplings to the others by the heat flux, and we gave that sum's delta function a Gaussian's standard deviation of 0.94 to 1 meV, which is four spacings of the lower half of the modes. The modes have Bose–Einstein statistics, and the structure is frozen at every temperature. Anharmonicity, the long free paths of sound waves, any electrons' heat and a film's interfaces are left out.", "known_error": "It usually reads low, and it failed its check on films. For about 55 bulk oxide glasses at room temperature, it gave a median 0.8 of the measured value, and 0.65 to 1.1 for eight in ten. About a quarter of those were measured as diffusivities, which we multiplied by our own heat capacities. For 19 oxide and nitride films the median was 0.8 too, but that range was 0.5 to 1.6, and it predicted the changes between one laboratory's films no better than assuming none. In–Zn and In–Ga–Zn oxides read 0.45 to 0.75, and no oxide of Hf or Zr could be checked. Other temperatures are nearly unchecked, and the cold values can be much lower still, as Si₃N₄'s was at 100 K.", "numerical_tests": "In tests on three to fourteen oxide cells each, other k-points, a higher cutoff or HSE06 moved the value at 300 K by under 2%. Twice the atoms moved Al₂O₃'s by 2%, and SiO₂'s by −1 ± 8%. VASP's force constants, with our own sum, agreed within 3% in two cells.", "cautions": ["Some of these results are doubtful; see the notes after them."], "at_300_k_w_per_m_k": 0.817, "its_standard_error_over_the_cells": 0.02, "by_cell_at_300_k_w_per_m_k": {"1": 0.78, "2": 0.756, "3": 0.846, "4": 0.828, "5": 0.835, "6": 0.859}, "thermal_diffusivity_at_300_k_mm2_per_s": 0.324, "by_temperature_w_per_m_k": {"100 K": 0.459, "150 K": 0.604, "200 K": 0.704, "250 K": 0.772, "300 K": 0.817, "400 K": 0.872, "500 K": 0.901, "600 K": 0.918}, "notes_on_the_results": {"cautions": ["In cell 1, the Bragg reflections are near or over our limit for a glass, so there may be some crystalline order."]}}, "minimum_thermal_conductivity": {"method": "Cahill and Pohl's formula, for comparison, with the speeds of sound from Voigt's averages of VASP's r²SCAN+rVV10 elastic constants. For those a learned potential proposed how the ions follow a strain.", "known_error": "For about 75 oxides and nitrides, the value at 300 K was a median 1.0 times the measured one, and 0.7 to 1.6 for eight in ten. Such cells' Young's moduli average about a fifth under the measured ones, so the speeds are probably a tenth low.", "longitudinal_and_transverse_speeds_km_per_s": [5.02, 2.49], "at_300_k_w_per_m_k": 0.9, "at_high_temperature_w_per_m_k": 1.0}, "thermodynamics": {"method": "Our harmonic sums over the same r²SCAN+rVV10 modes of our DFT code, at constant volume.", "known_error": "They weren't checked against measurements. They leave out anharmonicity, expansion, the glass transition and the configurational entropy.", "heat_capacity_j_per_g_k": {"100 K": 0.169, "150 K": 0.245, "200 K": 0.302, "250 K": 0.343, "300 K": 0.372, "400 K": 0.407, "500 K": 0.427, "600 K": 0.438}, "vibrational_entropy_at_300_k_j_per_k_and_mole_of_atoms": 22.3, "zero_point_energy_mev_per_atom": 60.1}, "vibrations": {"method": "Our sums over the same harmonic r²SCAN+rVV10 modes and Allen–Feldman diffusivities of our DFT code, with the cells pooled. A participation ratio is 1 where all atoms share a mode's energy equally.", "known_error": "They weren't checked against measurements. In four cells of various glasses, VASP's wavenumbers agreed within about 5 cm⁻¹ (root mean square). So small a cell describes the lowest band poorly, and overstates a localised mode's participation ratio.", "columns": ["per cent of the modes", "their mean diffusivity in mm²/s", "per cent of the conductivity at 300 K", "their mean participation ratio at Γ", "per cent of the infrared intensity at Γ, by the Born charges of every cell"], "by_wavenumber_per_cm": {"0 to 50": [1.9, 0.892, 6.4, 0.18, 0.3], "50 to 100": [9.8, 0.47, 17.6, 0.28, 1.3], "100 to 150": [12.8, 0.411, 19.9, 0.31, 2.2], "150 to 200": [9.7, 0.385, 13.7, 0.35, 4.0], "200 to 250": [8.7, 0.255, 7.8, 0.35, 5.6], "250 to 300": [7.1, 0.188, 4.5, 0.32, 10.4], "300 to 350": [7.0, 0.239, 5.3, 0.29, 14.4], "350 to 400": [6.9, 0.286, 5.9, 0.28, 17.8], "400 to 450": [6.9, 0.293, 5.6, 0.29, 15.9], "450 to 500": [7.0, 0.274, 4.9, 0.28, 9.9], "500 to 550": [6.8, 0.25, 4.0, 0.27, 7.5], "550 to 600": [6.1, 0.202, 2.6, 0.23, 4.7], "600 to 650": [4.9, 0.144, 1.4, 0.15, 3.2], "650 to 700": [3.3, 0.081, 0.5, 0.09, 1.9], "700 to 750": [1.2, 0.021, 0.0, 0.03, 0.9]}}, "dielectric_response": {"method": "Perturbation theory in r²SCAN+rVV10 by our DFT code, on a shifted 2×2×2 mesh, with the ions' part from the harmonic modes at Γ. One soft mode can dominate that part in a cell, so these are medians over every cell.", "known_error": "These weren't themselves checked against measurements. In 356 oxide cells both constants were a median 2% above those of a method in VASP, whose static constant erred by about 25% against measured oxides. That one was 1.6 to 1.8 times too high for five of nine films with much La or Zr, and only 0.4 to 0.6 of the four highest measured constants, those of Nb₂O₅, SrTa₂O₆, LaLuO₃ and a bismuth borate.", "electronic_dielectric_constant": 4.55, "static_dielectric_constant": 16.5, "mean_born_charges_e": {"In": 3.27, "O": -2.15, "Sn": 3.97, "Zn": 2.18}}, "notes_on_the_results": {"remarks": ["3 of the 6 melts showed Bragg peaks at first, and ended amorphous only when cooled again, faster."]}, "run_times": ["r²SCAN+rVV10 relaxation, perturbation theory with a field and Allen–Feldman sums in our DFT code, 6 runs (101 to 102 atoms): 699 to 792 s each on 16 vCPUs (AMD EPYC)."]}